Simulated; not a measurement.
{"case": "H as an interstitial at the interface of NiSi(212) on Si(001)", "method": "The results below are calculated by density functional theory, and not measured. Each follows the name of its functional. The learned potential PET-MAD relaxed 335 starting structures. From its lowest, the roomiest holes and displacements of the best, r²SCAN in our DFT code (PAW, 500 eV, Gaussian smearing of 0.1 eV) relaxed 38 to 0.02 eV/Å on a shifted 3×3 k-mesh, and gave the listed sites' values on 6×6. The slab has a dipole correction. Its two ends are held, at the distance that PET-MAD's relaxation or else the clean cell gave, unless r²SCAN's stress across it was over 0.3 GPa and so reset that. HSE06, also in our DFT code, ran on the whole cell at r²SCAN's structures. Its value is its difference from r²SCAN on 4×4, added to r²SCAN's. Taking that on 3×3 instead moves the energies and shifts that are given by up to 0.01 eV. For 2 of HSE06's sites our DFT code warned that a state with a gap or unpaired electrons might lie lower, which wasn't pursued. Band edges are the bulk crystal's in the same functional, placed in the cell by the potential at its atoms. For the lower density, only each region's lowest site, and any undistorted rival of a distorted one, were relaxed again by r²SCAN in a wider cell, with spin where they had it and values on 3×3. The meshes leave a change of under about 0.03 eV between the densities unresolved. A site has spin only where a moment is given. Nothing has spin–orbit coupling.", "check_against_measurements": "This method failed its check against measurements: r²SCAN missed 14 segregation and partition energies at silicides and germanides by 0.46 eV (root mean square), against 0.28 eV for guessing zero, though nearly all of those rest on one study each and about half weren't at equilibrium. Its shifts at the lowest site missed 22 measured changes in the effective barrier, mostly at unknown densities of dopant, by 0.26 eV, against 0.29 eV for guessing no change, and had the right sign for only 11 of the 15 that were 0.1 eV or more. No measurement tested the segregation energy from the semiconductor's interior, which site is lowest, the barriers themselves, or any value in HSE06 or at the lower density.", "numerical_checks": "In 24 cases at contacts, r²SCAN single points in VASP came within 0.08 eV of our DFT code's for one segregation energy each and any shift, and a finer k-mesh moved those by up to 0.04 eV. A longer search found no lower site for that energy but for a form of Se in Si that only a dense sheet can take. A slab thinner by a fifth moved four dopants' energies at one contact by up to 0.07 eV from the semiconductor's interior and 0.13 eV from the metal's.", "limits": "This is one ordered interface at 0 K, with one dopant atom in each cell. It has no steps, dislocations, vacancies, clusters or second phases, which can dominate a real sample, and nothing tests whether so much of the dopant would dissolve.", "interface": "Calculated figures here are r²SCAN's, unless another method is named. NiSi (MnP type, space group Pnma, with a = 5.11, b = 3.35 and c = 5.57 Å before straining) is laid with its (212) face on Si(001), and its [−1 0 1] direction along the semiconductor's [1 −1 0]. The semiconductor has r²SCAN's own lattice, and the contact is strained to fit it, by +2.0% along that direction and +0.2% across it, with a shear strain of 2.2%. That leaves it under a mean tension of 3.0 GPa, which a relaxed film lacks. That stress lowers a dopant's energy inside the contact by about 0.09 eV for each 5 Å³ that it adds, and does the opposite for one that shrinks the crystal. This orientation was picked because it fits a small cell, and needn't be the one in which a real film grows. The Si ends in a plane of 3 Si (a whole one has 4), with 1 bond between those atoms. The next plane has 1 Ni, and the one over it 4 Ni and 4 Si. At the interface, 1 Ni lies off the contact's own sites, and is counted with it. The bonds from the semiconductor to the contact, up to 1.2 times the sum of the covalent radii, are 10 Si–Ni of 2.25 to 2.44 Å and 2 Si–Si of 2.50 to 2.63 Å. The slab has 29 Å of the semiconductor under 17 Å of the contact. The contact's far face is held on the strained crystal's sites, and is bare. Hydrogen closes every bond of the semiconductor's far face. The learned potential PET-MAD searched over where each crystal ends and how the two lie, with single atoms of Ni and Si added or removed, and r²SCAN relaxed 10 of its lowest structures. The lowest of those was taken. Short anneals with that potential then found no lower arrangement of the same atoms. The search may have missed a lower structure, and kept only abrupt ones, so any mixing or further reaction of the two crystals is left out. The structure wasn't compared with a measured one.", "definitions": "The segregation energy is that of the cell with H on the lowest site found at the interface, less that with it on the lowest found in one side's interior, both as an interstitial. It is negative where the dopant prefers the interface, which reaches from about 3.4 Å under the boundary to 3.8 Å over it. The boundary is the height at which Si, below, meets NiSi. The energies in sites count from that lowest site at the interface. Every cell is neutral and has one dopant, so in an interior too the dopants form a sheet. Its carriers can pass to the other side, 1 to 2 nm away, so that reference isn't a bulk crystal's at a set Fermi level. The shift is the doped cell's barrier for electrons less the clean cell's, from the electrostatic potential at the deep atoms of each side, so that it includes any band bending in the first 1 to 2 nm. The barrier for holes changes by as much the other way. A barrier lies between the Fermi level and a band edge of bulk Si, and is negative where the Fermi level is in that band. H was also tried in place of Ni or Si, with DFT only where the potential put that near the lowest. Sites that replace different atoms are compared at the chemical potentials that the crystals Si and NiSi set.", "warnings": ["In r²SCAN the fit leaves NiSi under a mean tension of 3.0 GPa, which can move a misfitting dopant's energy there by tenths of an eV from a relaxed film's.", "Some of these results are doubtful; see the notes after them."], "dopant_density_in_1e14_per_cm2": 1.69, "segregation_energy_eV": {"from the interior of Si": {"r2SCAN": -1.42, "HSE06": -1.62}, "from the interior of NiSi": {"r2SCAN": -0.72, "HSE06": -0.78}}, "electron_barrier_shift_eV": {"r2SCAN": 0.03, "HSE06": 0.05}, "lowest_site_at_the_interface": {"relaxed_in": "r2SCAN", "place": "the interface", "sort": "as an interstitial", "height_over_the_boundary_A": -0.1, "neighbours": "1 Si at 1.50 Å"}, "partition_energy_eV": {"inside NiSi less inside Si": {"r2SCAN": -0.7, "HSE06": -0.84}}, "barriers_eV": {"r2SCAN": {"clean": {"for electrons": 0.57, "for holes": 0.21}, "doped": {"for electrons": 0.6, "for holes": 0.18}}, "HSE06": {"clean": {"for electrons": 0.75, "for holes": 0.4}, "doped": {"for electrons": 0.8, "for holes": 0.35}}}, "at_a_lower_density_in_r2SCAN": {"dopant_density_in_1e14_per_cm2": 0.56, "segregation_energy_eV": {"from the interior of Si": -1.33, "from the interior of NiSi": -0.71}, "electron_barrier_shift_eV": 0.01, "neighbours_at_the_interface": "1 Si at 1.50 Å"}, "sites": [{"relaxed_in": "r2SCAN", "place": "the interior of Si", "sort": "as an interstitial", "height_over_the_boundary_A": -14.3, "neighbours": "2 Si at 1.61 Å", "counts_as_the_interface": false, "energy_eV": {"r2SCAN": 1.42}, "raises_the_upper_ends_levels_against_the_lowers_by_eV": {"r2SCAN": 0.57}}, {"relaxed_in": "r2SCAN", "place": "the interior of Si", "sort": "as an interstitial", "height_over_the_boundary_A": -13.0, "neighbours": "2 Si at 1.60 to 1.61 Å", "counts_as_the_interface": false, "energy_eV": {"r2SCAN": 1.42, "HSE06": 1.62}, "raises_the_upper_ends_levels_against_the_lowers_by_eV": {"r2SCAN": 0.57}}, {"relaxed_in": "r2SCAN", "place": "the interface", "sort": "as an interstitial", "height_over_the_boundary_A": -1.5, "neighbours": "1 Ni at 1.61 Å", "counts_as_the_interface": true, "energy_eV": {"r2SCAN": 0.07}, "electron_barrier_shift_eV": {"r2SCAN": -0.13}}, {"relaxed_in": "r2SCAN", "place": "the interface", "sort": "as an interstitial", "height_over_the_boundary_A": -0.5, "neighbours": "2 Si at 1.62 to 1.66 Å", "counts_as_the_interface": true, "energy_eV": {"r2SCAN": 0.11}, "electron_barrier_shift_eV": {"r2SCAN": -0.14}}, {"relaxed_in": "r2SCAN", "place": "the interface", "sort": "as an interstitial", "height_over_the_boundary_A": -0.1, "neighbours": "1 Si at 1.50 Å", "counts_as_the_interface": true, "energy_eV": {"r2SCAN": 0.0, "HSE06": 0.0}, "electron_barrier_shift_eV": {"r2SCAN": 0.03, "HSE06": 0.05}}, {"relaxed_in": "r2SCAN", "place": "the interface", "sort": "as an interstitial", "height_over_the_boundary_A": 0.5, "neighbours": "1 Si at 1.61 Å and 1 Ni at 1.69 Å", "counts_as_the_interface": true, "energy_eV": {"r2SCAN": 0.06, "HSE06": 0.15}, "electron_barrier_shift_eV": {"r2SCAN": 0.0, "HSE06": 0.02}}, {"relaxed_in": "r2SCAN", "place": "the interior of NiSi", "sort": "as an interstitial", "height_over_the_boundary_A": 8.7, "neighbours": "3 Ni at 1.67 to 1.77 Å", "counts_as_the_interface": false, "energy_eV": {"r2SCAN": 0.75}}, {"relaxed_in": "r2SCAN", "place": "the interior of NiSi", "sort": "as an interstitial", "height_over_the_boundary_A": 10.4, "neighbours": "3 Ni at 1.67 to 1.74 Å", "counts_as_the_interface": false, "energy_eV": {"r2SCAN": 0.72, "HSE06": 0.78}}], "change_in_an_electrons_potential_energy": {"about": "In r²SCAN, with the dopant on that lowest site: the median over the other atoms in slices of 4 Å, against the deep atoms of Si.", "height_over_the_boundary_A": [-29, -26, -22, -18, -14, -10, -5, -2, 2, 6, 10, 14, 16], "eV": [0.0, 0.0, 0.0, 0.0, 0.0, 0.0, 0.0, -0.01, 0.02, -0.03, -0.03, -0.03, -0.03]}, "structures": {"about": "Cartesian positions in Å, both relaxed in r²SCAN. The doped one has the lowest site at the interface, and began from PET-MAD's relaxed structure. Atoms count from 1.", "cell": [[-7.6993, 0.0, 0.0], [-3.8496, -7.6993, 0.0], [0.0, 0.0, 59.5363]], "boundary_z": 36.39, "held_atoms": [1, 2, 9, 10, 17, 18, 25, 26, 33, 34, 35, 36, 37, 38, 39, 40, 161, 164, 165, 166, 169, 170, 171, 172, 173, 174, 175, 176], "clean": ["Si -7.377 -7.694 7.873", "Si -7.724 -5.769 9.159", "Si -1.946 -1.920 10.518", "Si -5.757 -7.696 11.877", "Si -7.681 -3.847 13.237", "Si -7.682 -1.923 14.598", "Si -5.757 -5.773 15.958", "Si -5.755 -3.849 17.320", "Si -11.227 -7.695 7.873", "Si -3.875 -5.770 9.158", "Si -5.796 -1.920 10.518", "Si -9.607 -7.695 11.877", "Si -3.832 -3.847 13.237", "Si -3.833 -1.923 14.598", "Si -9.607 -5.773 15.959", "Si -9.605 -3.849 17.320", "Si -3.527 -3.844 7.874", "Si -3.876 -1.919 9.159", "Si -9.645 -5.771 10.518", "Si -9.607 -3.846 11.877", "Si -7.681 -7.697 13.238", "Si -7.682 -5.772 14.598", "Si -1.907 -1.924 15.959", "Si -5.755 -7.698 17.319", "Si -7.377 -3.844 7.873", "Si -7.725 -1.919 9.159", "Si -5.795 -5.770 10.518", "Si -5.757 -3.846 11.877", "Si -11.531 -7.697 13.238", "Si -3.833 -5.772 14.598", "Si -5.757 -1.924 15.959", "Si -9.605 -7.698 17.319", "H -5.904 -7.695 7.668", "H -7.946 -7.692 6.501", "H -9.753 -7.694 7.671", "H -4.094 -7.695 6.500", "H -4.093 -3.845 6.500", "H -2.054 -3.844 7.674", "H -5.904 -3.844 7.670", "H -7.947 -3.843 6.502", "Si -11.530 -7.699 18.680", "Si -3.829 -5.776 20.042", "Si -5.753 -1.924 21.401", "Si -9.601 -7.703 22.767", "Si -3.828 -3.851 24.120", "Si -3.823 -1.931 25.486", "Si -9.600 -5.771 26.834", "Si -9.601 -3.866 28.220", "Si -7.690 -7.689 29.552", "Si -7.680 -7.699 18.680", "Si -7.679 -5.776 20.042", "Si -1.903 -1.926 21.402", "Si -5.751 -7.702 22.764", "Si -7.676 -3.851 24.122", "Si -7.679 -1.932 25.491", "Si -5.747 -5.774 26.849", "Si -5.742 -3.851 28.215", "Si -11.513 -7.702 29.552", "Si -7.680 -3.850 18.682", "Si -7.678 -1.925 20.040", "Si -5.753 -5.776 21.403", "Si -5.752 -3.849 22.760", "Si -11.527 -7.705 24.128", "Si -3.828 -5.774 25.480", "Si -5.748 -1.931 26.844", "Si -9.601 -7.695 28.184", "Si -3.824 -3.864 29.592", "Si -3.830 -3.850 18.681", "Si -3.828 -1.925 20.041", "Si -9.603 -5.778 21.404", "Si -9.601 -3.852 22.761", "Si -7.674 -7.702 24.127", "Si -7.671 -5.774 25.483", "Si -1.904 -1.935 26.858", "Si -5.752 -7.701 28.208", "Si -7.667 -3.858 29.573", "Si -7.673 -5.781 30.939", "Si -1.893 -1.842 32.259", "Si -1.921 -0.033 33.807", "Si -7.725 -3.847 34.862", "Si -7.108 -1.966 36.238", "Si -3.838 -5.808 30.947", "Si -5.738 -1.946 32.276", "Si -5.728 -0.011 33.618", "Si -3.830 -3.608 34.994", "Si -3.823 -1.906 30.912", "Si -9.602 -5.762 32.290", "Si -1.951 -3.760 33.565", "Si -3.908 -0.290 35.123", "Si -8.212 -5.750 36.138", "Si -7.661 -1.921 30.914", "Si -5.762 -5.854 32.329", "Si -5.729 -3.911 33.626", "Si -11.432 -7.674 35.041", "Si -10.569 -6.046 36.576", "Ni -6.897 -5.367 38.033", "Ni -3.077 -3.878 37.142", "Ni -7.942 -7.591 37.491", "Ni -8.204 -1.398 38.311", "Si -5.873 -1.203 38.273", "Si -8.507 -3.631 37.724", "Si -5.280 -4.060 37.338", "Si -2.670 -1.709 37.620", "Ni -2.820 -0.669 39.616", "Ni -10.648 -6.893 38.771", "Ni -4.331 -2.768 39.102", "Ni -8.155 -4.220 39.983", "Si -5.847 -4.345 39.821", "Si -8.397 -6.486 39.433", "Si -5.206 -6.786 38.836", "Si -2.708 -4.663 39.238", "Ni -2.733 -3.526 41.203", "Ni -6.566 -2.107 40.350", "Ni -4.191 -5.724 40.759", "Ni -8.012 -7.115 41.625", "Si -5.729 -7.259 41.431", "Si -4.363 -1.663 41.088", "Si -1.151 -1.999 40.525", "Si -10.225 -7.557 40.921", "Ni -6.477 -4.987 41.985", "Ni -7.895 -0.906 42.393", "Si -8.768 -4.878 42.161", "Si -6.260 -2.751 42.542", "Ni -4.678 -2.037 36.473", "Ni -10.320 -6.427 42.876", "Ni -4.034 -2.349 43.256", "Si -1.755 -2.447 43.057", "Si -4.245 -4.582 42.702", "Ni -6.358 -1.612 44.496", "Ni -2.521 -0.196 43.626", "Ni -7.794 -3.798 44.019", "Ni -3.928 -5.229 44.879", "Si -9.342 -5.340 44.708", "Si -4.144 -7.473 44.362", "Si -4.798 -0.085 43.807", "Si -6.154 -5.657 44.156", "Ni -6.238 -4.529 46.114", "Ni -2.401 -3.083 45.249", "Ni -7.674 -6.712 45.652", "Ni -7.664 -0.444 46.541", "Si -5.388 -0.549 46.372", "Si -7.871 -2.681 45.988", "Si -4.686 -2.970 45.441", "Si -2.190 -0.852 45.811", "Ni -6.103 -7.425 47.774", "Ni -9.992 -5.993 46.878", "Ni -3.708 -1.890 47.295", "Ni -7.546 -3.368 48.157", "Si -5.256 -3.448 47.947", "Si -7.769 -5.586 47.597", "Si -4.566 -5.883 47.070", "Si -2.070 -3.748 47.424", "Ni -2.148 -2.631 49.382", "Ni -6.016 -1.234 48.583", "Ni -3.585 -4.796 48.889", "Ni -7.429 -6.209 49.739", "Si -5.136 -6.325 49.672", "Si -3.794 -0.761 49.282", "Si -0.596 -1.090 48.730", "Si -9.651 -6.663 49.068", "Ni -9.743 -5.500 51.006", "Ni -5.883 -4.088 50.078", "Ni -11.156 -7.694 50.548", "Ni -3.463 -1.415 51.402", "Si -1.179 -1.526 51.226", "Si -3.678 -3.651 50.865", "Si -8.166 -3.949 50.406", "Si -5.636 -1.890 50.810", "Ni -5.782 -0.709 52.641", "Ni -5.796 -6.973 51.775", "Ni -7.215 -2.888 52.171", "Ni -3.351 -4.323 53.036", "Si -8.767 -4.435 52.861", "Si -3.566 -6.560 52.499", "Si -8.080 -6.862 51.951", "Si -5.581 -4.737 52.312"], "doped": ["Si -7.377 -7.694 7.851", "Si -7.724 -5.769 9.137", "Si -1.948 -1.915 10.496", "Si -5.765 -7.689 11.856", "Si -7.691 -3.836 13.216", "Si -7.697 -1.910 14.577", "Si -5.774 -5.756 15.938", "Si -5.777 -3.831 17.300", "Si -11.227 -7.695 7.851", "Si -3.875 -5.770 9.136", "Si -5.797 -1.915 10.497", "Si -9.614 -7.688 11.856", "Si -3.841 -3.835 13.216", "Si -3.848 -1.910 14.577", "Si -9.623 -5.756 15.938", "Si -9.627 -3.830 17.300", "Si -3.527 -3.844 7.852", "Si -3.876 -1.919 9.137", "Si -9.646 -5.765 10.496", "Si -9.615 -3.839 11.855", "Si -7.691 -7.685 13.217", "Si -7.697 -5.759 14.577", "Si -1.924 -1.907 15.939", "Si -5.777 -7.679 17.299", "Si -7.377 -3.844 7.851", "Si -7.725 -1.919 9.137", "Si -5.796 -5.765 10.496", "Si -5.765 -3.839 11.856", "Si -11.541 -7.685 13.217", "Si -3.848 -5.759 14.577", "Si -5.774 -1.907 15.939", "Si -9.627 -7.679 17.299", "H -5.904 -7.695 7.646", "H -7.946 -7.692 6.479", "H -9.753 -7.694 7.649", "H -4.094 -7.695 6.478", "H -4.093 -3.845 6.478", "H -2.054 -3.844 7.651", "H -5.904 -3.844 7.648", "H -7.947 -3.843 6.480", "Si -11.553 -7.676 18.660", "Si -3.857 -5.751 20.023", "Si -5.783 -1.895 21.382", "Si -9.637 -7.672 22.749", "Si -3.864 -3.816 24.101", "Si -3.865 -1.896 25.468", "Si -9.643 -5.732 26.814", "Si -9.651 -3.829 28.202", "Si -7.737 -7.643 29.536", "Si -7.703 -7.676 18.660", "Si -7.707 -5.752 20.023", "Si -1.934 -1.897 21.382", "Si -5.787 -7.672 22.745", "Si -7.713 -3.815 24.103", "Si -7.721 -1.896 25.474", "Si -5.791 -5.732 26.830", "Si -5.793 -3.809 28.201", "Si -11.560 -7.656 29.527", "Si -7.703 -3.827 18.662", "Si -7.707 -1.900 20.021", "Si -5.784 -5.747 21.384", "Si -5.788 -3.818 22.741", "Si -11.565 -7.671 24.110", "Si -3.870 -5.738 25.461", "Si -5.792 -1.893 26.826", "Si -9.645 -7.654 28.164", "Si -3.874 -3.820 29.577", "Si -3.854 -3.827 18.662", "Si -3.857 -1.900 20.021", "Si -9.633 -5.749 21.385", "Si -9.636 -3.821 22.742", "Si -7.711 -7.668 24.109", "Si -7.712 -5.737 25.464", "Si -1.948 -1.896 26.842", "Si -5.800 -7.657 28.188", "Si -7.723 -3.817 29.558", "Si -7.729 -5.737 30.930", "Si -1.943 -1.779 32.252", "Si -1.986 0.019 33.830", "Si -7.753 -3.804 34.824", "Si -7.118 -1.979 36.242", "Si -3.892 -5.767 30.928", "Si -5.799 -1.892 32.238", "Si -5.798 0.033 33.590", "Si -3.886 -3.470 34.947", "Si -3.870 -1.858 30.896", "Si -9.664 -5.711 32.278", "Si -1.992 -3.703 33.551", "Si -4.024 -0.311 35.111", "Si -8.214 -5.651 36.174", "Si -7.722 -1.872 30.887", "Si -5.813 -5.821 32.316", "Si -5.768 -3.860 33.578", "Si -11.470 -7.676 35.050", "Si -10.604 -6.105 36.660", "Ni -6.860 -5.405 38.032", "Ni -3.030 -3.885 37.073", "Ni -8.235 -7.510 37.451", "Ni -8.149 -1.441 38.428", "Si -5.898 -1.294 38.321", "Si -8.497 -3.619 37.756", "Si -5.226 -4.129 37.305", "Si -2.654 -1.592 37.423", "Ni -2.797 -0.661 39.517", "Ni -10.592 -6.924 38.802", "Ni -4.298 -2.804 39.083", "Ni -8.128 -4.216 39.979", "Si -5.813 -4.359 39.800", "Si -8.361 -6.477 39.463", "Si -5.142 -6.808 38.844", "Si -2.691 -4.663 39.217", "Ni -2.719 -3.538 41.198", "Ni -6.540 -2.145 40.399", "Ni -4.165 -5.734 40.758", "Ni -7.969 -7.151 41.624", "Si -5.705 -7.276 41.411", "Si -4.319 -1.691 41.061", "Si -1.154 -2.003 40.540", "Si -10.194 -7.591 40.946", "Ni -6.453 -4.995 41.977", "Ni -7.885 -0.922 42.399", "Si -8.748 -4.899 42.147", "Si -6.232 -2.771 42.561", "Ni -4.761 -2.060 36.497", "Ni -10.308 -6.442 42.879", "Ni -4.013 -2.360 43.254", "Si -1.739 -2.468 43.062", "Si -4.223 -4.596 42.705", "Ni -6.342 -1.631 44.504", "Ni -2.501 -0.210 43.625", "Ni -7.776 -3.820 44.018", "Ni -3.913 -5.247 44.884", "Si -9.330 -5.355 44.704", "Si -4.130 -7.492 44.365", "Si -4.782 -0.102 43.804", "Si -6.135 -5.670 44.149", "Ni -6.225 -4.545 46.113", "Ni -2.392 -3.098 45.252", "Ni -7.661 -6.720 45.643", "Ni -7.650 -0.460 46.543", "Si -5.372 -0.558 46.374", "Si -7.861 -2.698 45.986", "Si -4.670 -2.988 45.442", "Si -2.178 -0.866 45.810", "Ni -6.095 -7.435 47.770", "Ni -9.980 -6.005 46.878", "Ni -3.697 -1.904 47.297", "Ni -7.539 -3.376 48.157", "Si -5.249 -3.459 47.947", "Si -7.759 -5.596 47.594", "Si -4.554 -5.896 47.074", "Si -2.061 -3.760 47.426", "Ni -2.143 -2.637 49.382", "Ni -6.009 -1.241 48.581", "Ni -3.580 -4.804 48.893", "Ni -7.425 -6.213 49.740", "Si -5.134 -6.330 49.671", "Si -3.788 -0.766 49.279", "Si -0.588 -1.098 48.730", "Si -9.642 -6.669 49.069", "Ni -9.743 -5.500 51.006", "Ni -5.882 -4.090 50.079", "Ni -11.154 -7.696 50.548", "Ni -3.463 -1.415 51.402", "Si -1.179 -1.526 51.226", "Si -3.678 -3.651 50.865", "Si -8.163 -3.952 50.406", "Si -5.636 -1.889 50.810", "Ni -5.782 -0.709 52.641", "Ni -5.796 -6.973 51.775", "Ni -7.215 -2.888 52.171", "Ni -3.351 -4.323 53.036", "Si -8.767 -4.435 52.861", "Si -3.566 -6.560 52.499", "Si -8.080 -6.862 51.951", "Si -5.581 -4.737 52.312", "H -1.902 -1.024 36.253"]}, "notes_on_the_results": {"warnings": ["In r²SCAN a site at the interface is only 0.07 eV over the interface's lowest and gives a shift of −0.13 eV, so the shift hangs on which is taken."]}, "run_times": ["r²SCAN relaxation in our DFT code, 39 runs (176 to 177 atoms): 235 to 821 s each on 16 vCPUs (AMD EPYC, Intel Xeon).", "search of the dopant's sites with the learned potential PET-MAD (176 atoms): 1,052 s on 16 vCPUs (AMD EPYC).", "r²SCAN single point in our DFT code, 23 runs (2 to 177 atoms): 3 to 833 s each on 16 vCPUs (AMD EPYC).", "run in our DFT code that needed a larger machine (177 atoms): 2,311 s on 16 vCPUs (AMD EPYC).", "r²SCAN relaxation in our DFT code (177 atoms): 1,081 s on 32 vCPUs (AMD EPYC).", "HSE06 single point in our DFT code, 5 runs (176 to 177 atoms): 586 to 1,401 s each on 60 vCPUs (AMD EPYC, Intel Xeon).", "HSE06 single point in our DFT code, 5 runs (176 to 177 atoms): 432 to 529 s each on 32 vCPUs (AMD EPYC).", "run in our DFT code that needed a larger machine, 4 runs (528 to 529 atoms): 556 to 1,164 s each on 32 vCPUs (AMD EPYC).", "r²SCAN relaxation in our DFT code, 4 runs (528 to 529 atoms): 962 to 1,849 s each on 60 vCPUs (Intel Xeon).", "r²SCAN single point in our DFT code, 4 runs (528 to 529 atoms): 433 to 2,348 s each on 60 vCPUs (Intel Xeon).", "r²SCAN band edges of a bulk crystal in our DFT code, 2 runs (2 atoms): 5 s each on 16 vCPUs (AMD EPYC).", "HSE06 band edges of a bulk crystal in our DFT code (2 atoms): 7 s on 16 vCPUs (AMD EPYC)."]}